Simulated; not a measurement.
{"formula": "Li4P4O8N4H4·4H2O", "space_group": "P-1", "property": "electronic permittivity and Born charges", "method": {"name": "HSE06 perturbation theory, with the ions held, on the structure from r²SCAN", "program": "dft", "known_error": "In our tests of HSE06 on 19 crystals without moments, the electronic permittivity was typically 2% from the measured one, and at worst 35% too low, but no tested crystal was molecular or hydrogen-bonded."}, "notes": ["The indices and the reflectance, at normal incidence, hold well below the gap and above the vibrations, and the polarisability is by Clausius and Mossotti's relation. A single permittivity is a mean over directions, and the single index and the reflectance follow from the mean electronic permittivity. The principal indices are listed lowest first, and the birefringence is their spread.", "Tensors have x along a and y in the plane of a and b, and a Born tensor is that of the atom at its site's listed position, with a row for each direction of the field. An element's sites are numbered in the structure's order.", "The structure's stability wasn't tested in HSE06.", "The remaining notes are on the crystal's structure and ground state.", "The gap in r²SCAN is typically 20 to 30% too narrow, by our tests."], "values": {"electronic_permittivity": 2.33, "refractive_index": 1.53, "principal_refractive_indices": [1.511, 1.531, 1.537], "birefringence": 0.026, "reflectance_below_the_gap": 0.043, "electronic_polarisability_Å3_per_formula_unit": 25.2, "electronic_permittivity_tensor": [[2.36, 0, 0.02], [0, 2.34, -0.02], [0.02, -0.02, 2.29]], "born_charges_e": [{"site": "Li1", "mean": 1.1, "tensor": [[1.05, 0.03, 0], [-0.04, 0.94, -0.05], [0.06, -0.12, 1.32]]}, {"site": "Li2", "mean": 1.06, "tensor": [[1.08, -0.01, -0.02], [0.07, 1.25, -0.01], [0.02, 0.03, 0.85]]}, {"site": "P1", "mean": 3.13, "tensor": [[2.94, 0.19, -0.11], [-0.17, 3.32, -0.02], [-0.01, 0.02, 3.14]]}, {"site": "P2", "mean": 3.2, "tensor": [[3.26, -0.1, -0.14], [0.12, 2.98, 0.07], [-0.01, -0.12, 3.36]]}, {"site": "O1", "mean": -1.07, "tensor": [[-1.09, 0.06, -0.13], [0.02, -1.11, 0.07], [-0.1, 0.03, -1.02]]}, {"site": "O2", "mean": -1.58, "tensor": [[-1.49, -0.47, -0.04], [-0.57, -2.2, -0.03], [-0.05, -0.04, -1.04]]}, {"site": "O3", "mean": -1.55, "tensor": [[-1.52, 0.19, -0.39], [0.22, -1.26, 0.38], [-0.61, 0.49, -1.87]]}, {"site": "O4", "mean": -1.49, "tensor": [[-1.98, 0.12, -0.23], [0.28, -1.25, 0.11], [-0.24, 0.1, -1.23]]}, {"site": "O5", "mean": -1.11, "tensor": [[-1.04, 0.01, 0.03], [-0.05, -1.38, -0.03], [0.05, -0.12, -0.91]]}, {"site": "O6", "mean": -1.63, "tensor": [[-1.91, 0.42, 0.25], [0.39, -1.62, -0.2], [0.36, -0.16, -1.37]]}, {"site": "N1", "mean": -1.61, "tensor": [[-1.46, -0.27, 0.18], [-0.2, -1.49, 0.55], [0.11, 0.63, -1.9]]}, {"site": "N2", "mean": -1.58, "tensor": [[-1.37, -0.07, 0.07], [-0.11, -1.62, -0.61], [0.07, -0.67, -1.76]]}, {"site": "H1", "mean": 0.57, "tensor": [[0.81, -0.29, 0.03], [-0.29, 0.55, 0.05], [0.02, 0.06, 0.36]]}, {"site": "H2", "mean": 0.42, "tensor": [[0.75, -0.06, 0.26], [-0.07, 0.23, 0.04], [0.19, 0.05, 0.28]]}, {"site": "H3", "mean": 0.4, "tensor": [[0.67, 0.12, 0.1], [0.1, 0.27, -0.04], [0.07, -0.04, 0.24]]}, {"site": "H4", "mean": 0.57, "tensor": [[0.34, -0.09, 0.18], [-0.07, 0.62, -0.32], [0.13, -0.29, 0.74]]}, {"site": "H5", "mean": 0.62, "tensor": [[0.24, -0.12, -0.02], [0.02, 1.24, -0.02], [-0.04, 0.11, 0.38]]}, {"site": "H6", "mean": 0.56, "tensor": [[0.71, 0.34, -0.01], [0.35, 0.54, 0.05], [-0.01, 0.06, 0.42]]}]}, "structure": {"cell": {"a": 4.86, "b": 8.482, "c": 8.788, "alpha": 101.76, "beta": 102.57, "gamma": 94.29}, "sites": [["Li", "2i", 0.1332, 0.1385, 0.501], ["Li", "2i", 0.1904, 0.4307, 0.0739], ["P", "2i", 0.3957, 0.7732, 0.0052], ["P", "2i", 0.4771, 0.9254, 0.7275], ["O", "2i", 0.1357, 0.334, 0.6641], ["O", "2i", 0.2108, 0.6174, 0.9874], ["O", "2i", 0.2469, 0.9707, 0.6056], ["O", "2i", 0.2886, 0.2317, 0.9572], ["O", "2i", 0.3334, 0.4894, 0.3058], ["O", "2i", 0.3161, 0.1795, 0.3363], ["N", "2i", 0.2979, 0.8329, 0.8335], ["N", "2i", 0.3188, 0.9112, 0.1499], ["H", "2i", 0.0268, 0.6047, 0.3354], ["H", "2i", 0.0832, 0.8253, 0.7908], ["H", "2i", 0.1076, 0.9045, 0.1467], ["H", "2i", 0.1773, 0.3035, 0.7676], ["H", "2i", 0.351, 0.384, 0.3354], ["H", "2i", 0.4744, 0.4531, 0.6682]], "relaxed_in": "r²SCAN", "starting_structure": "a calculated one from the Materials Project"}, "ground_state": {"method": "r²SCAN", "program": "dft", "energy_above_hull_meV_per_atom": 64, "magnetic_order": "none"}, "run_times": {"this_property": ["HSE06 single point (36 atoms, 12 k-points): 29 s on 16 vCPUs (Intel Xeon).", "HSE06 DFPT permittivity and Born charges with their ground state (36 atoms, 12 k-points, further k-points of its own for the field's response): 63 s on 16 vCPUs (AMD EPYC).", "Together these used 25 vCPU-minutes."]}}